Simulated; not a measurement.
{"series": "HfO2 with n uncompensated anion vacancies, in a cell of 32 formula units, as a (111) film at -2% strain", "what_changes": "the number n", "about": "These values are gathered from the members' own records, and the series may have further members that aren't given here. A pair of members is compared in the methods that have both. The methods disagree on it if two put it in opposite orders, each by more than any stated margin, and it's otherwise too close to tell if one is within that margin. Signs are counted likewise. A percentage is null where the mean size is within the margin. Agreement between methods doesn't show that they're right.", "quantities": [{"quantity": "the monoclinic (P2₁/c) phase's energy over that of the polar phase in the film's named orientation, in meV per formula unit"}, {"quantity": "the best-oriented polar phase's energy over that of the polar phase in the film's named orientation, in meV per formula unit"}, {"quantity": "the polar phase's gap, in eV", "methods_and_checks": ["DFT, from structures that the learned potential PET-MAD proposed. Each semilocal functional has its own relaxations, and any other method is a single point on those of r²SCAN+rVV10. A film is a bulk cell, strained from its own composition's stress-free polar phase. The gap counts a defect's level. The nearest checks against measurements follow. The HSE06 gap, against a film of Hf0.5Zr0.5O2: 6% too high on 1 value (mark 10%). This met our marks."], "agreement": {"margin": 0.03, "all methods": {"on_each_pair's_order": {"agree": 3, "disagree": 0}}}}, {"quantity": "the barrier to uniform reversal by the tetragonal structure, in meV per formula unit"}, {"quantity": "the barrier to uniform reversal across the cation planes, in meV per formula unit"}, {"quantity": "the barrier on the lowest free path found, in meV per formula unit"}, {"quantity": "the polarisation that reverses by the tetragonal structure, in μC/cm²", "methods_and_checks": ["DFT, from structures that the learned potential PET-MAD proposed. Each semilocal functional has its own relaxations, and any other method is a single point on those of r²SCAN+rVV10. A film is a bulk cell, strained from its own composition's stress-free polar phase. The nearest checks against measurements follow, for r²SCAN+rVV10. The polarisation by the tetragonal route, against spontaneous ones inferred from Y-doped HfO2 films: 12% off on 3 values (mark 20%). This met our marks. That polarisation, against √3 times the remanent one of (111) HfO2 films with Ce, Y or Zr: 2.1 times as large on 5 values (mark 20%); the changes are 46% off; 2 of 2 go the right way. This missed our marks. A remanent value counts only the part of a film that is polar and switches."], "agreement": {"margin": 0.3, "all methods": {"on_each_pair's_order": {"agree": 3, "disagree": 0}}}}, {"quantity": "the polarisation that reverses across the cation planes, in μC/cm²", "methods_and_checks": ["DFT, from structures that the learned potential PET-MAD proposed. Each semilocal functional has its own relaxations, and any other method is a single point on those of r²SCAN+rVV10. A film is a bulk cell, strained from its own composition's stress-free polar phase. The nearest checks against measurements follow, for r²SCAN+rVV10. The polarisation by the tetragonal route, against spontaneous ones inferred from Y-doped HfO2 films: 12% off on 3 values (mark 20%). This met our marks. That polarisation, against √3 times the remanent one of (111) HfO2 films with Ce, Y or Zr: 2.1 times as large on 5 values (mark 20%); the changes are 46% off; 2 of 2 go the right way. This missed our marks. A remanent value counts only the part of a film that is polar and switches."], "agreement": {"margin": 0.3, "all methods": {"on_each_pair's_order": {"agree": 3, "disagree": 0}}}}]}